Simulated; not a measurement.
{"what": "the C 1s XPS line at a defect", "defect": "a vacancy of Si", "passivant": "2 H", "place": "3.2 Å into the 4H-SiC from interface 1, the Si face, (0001), of 4H-SiC under SiO₂", "stack": "SiO₂ on the polar faces of 4H-SiC", "series": ["XPS lines: H at one Si vacancy (at Si146, a vacancy of Si) in a stack of SiO₂ on the polar faces of 4H-SiC, by the number of passivating atoms"], "model": "The clean cell has 282 atoms and is 11.1 × 11.1 Å in the plane. It repeats 15 Å of 4H-SiC and 11 Å of amorphous SiO₂, with no vacuum. In the plane the 4H-SiC has r²SCAN's lattice constant (a = 3.078 Å). The film is one small, fully bonded network of about 2.2 g/cm³, which stands in for the glass. Interface 1 has 11 Si–O bonds to the film, with one C adatom on three Si. Interface 2 has eight C–Si and three C–O bonds to the film. The cell is one of 48 networks that were annealed by switching bonds under a model of springs, with eight H atoms on chosen sorts of site. The learned potential PET-MAD relaxed the lowest, and r²SCAN chose among eight for a low energy, a clean gap, a small field in the channel and a usual density. The cell was aged until 47 anneals and pushes with PET-MAD proposed nothing that r²SCAN put 0.01 eV lower. r²SCAN then relaxed its atoms and its period. A real interface has many local structures, and this is only one.", "method": "XPS binding energies by ΔSCF in VASP 6.6.1, with plane waves to 420 eV and PAW potentials, in the screened hybrid HSE06, the meta-GGA r²SCAN and the GGA PBEsol, each self-consistent. A binding energy is the total energy with one core electron taken from one atom, less the ground state's, with the atoms held. The valence electrons relax about the hole. The hole is spherical and has no spin, and the other core electrons are frozen, so there are no multiplets, spin–orbit splittings, satellites or widths. The structures were relaxed beforehand in our DFT code's HSE06. The runs have the one k-point (¼, ¼, ¼). The electron leaves the cell, and the hole's periodic images are removed by this study's own solution of Komsa and Pasquarello's model, with the layers' calculated optical permittivities. That leaves a lone hole at its nearest interface, with the thick layer on each side going on for ever, and with any layer of under 8.5 Å between them as it is. No layer has free carriers. The defect has the lowest form that a search found near its site, from starts that were built by rule or proposed by learned potentials. It's named as it was built, and its bonds show what it became. Only a few of the added and near atoms have a hole. Most near ones were picked for a bond to an added atom or for the largest change of their potential in our DFT code, so they aren't typical. Each charge has the spin that a search for lower electronic states found in our DFT code, and keeps it with the hole. Of the charges that stayed at the defect, those given are up to three that HSE06 has lowest as the Fermi level crosses the gap of 4H-SiC, with the one at its top, and the neutral one of a bare O vacancy. None under −4 was tried, and those over +4 only for some impurities and added protons. The defect's own images are removed by that model too, with static permittivities, and its cell is lined up with the clean stack at the far atoms. The PAW files are C, H, O and Si_GW. VASP's warning from BRMIX comes once, as a charged cell's run starts from neutral atoms' densities, and is harmless there. Where mixing didn't settle, a run went on by direct minimisation, and any error from FEXCP is that first try's.", "known_errors": "Against measurements, this study's HSE06 values (r²SCAN's at metals) were off on average by 0.32 eV (28.4%) in 55 shifts of atoms at interfaces or defects (with the right sign in 50 of the 51 of 0.3 eV or more), 0.33 eV (12.1%) in 16 shifts between layers (with the right sign in 16 of the 16 of 0.3 eV or more) and 0.42 eV (42% of a typical shift of 1 eV) in 38 lines counted from another element's or from a metal's Fermi level. Our marks are 25% with nine right signs in ten for each of the first two groups, and 0.5 eV for the third. By those, the first misses. Without GeO₂'s values, whose miss led us to change Ge's PAW file, the first group was 0.29 eV (26.6%) off, and the first misses. 49 more measured values have no calculated one. A measured peak's assignment to a bonding is itself often inferred, and some were measured on another shell, as Ga's and Ge's 3d. As a test of the frozen core, HSE06's shifts between gas molecules were set against all-electron ΔSCF in PySCF: C 1s was, on average over 6 shifts, 0.09 eV (2%) off, mostly too large. In r²SCAN, a cell of twice the area moved six shifts in three clean stacks by up to 0.04 eV (4% of a shift of 1 eV), and a 4 × 4 mesh of k-points by up to 0.01. A shift between two layers includes this model's interface dipole. Its error can only be judged from the band offsets, which have the functional's own error too. In our DFT code's HSE06 its barrier for holes from 4H-SiC into amorphous SiO₂, at its (0001) face, is 0.64 eV (23%) under the median of 4 laboratories' measurements, which span 1.1 eV. Over this study's defects the size checks average 0.02, 0.03 and 0.07 eV at charges 0, ±1 and ±2 (about 9, 3 and 6% of the initial-state changes), though far-reaching forms have none. At ±3 and ±4, where few have one, the correction for the defect's images averages 0.4 eV (25%). No higher charge has one, so those are the least sure. ", "notes": ["An unpaired electron splits the lines of the atoms that it lies on, and the values are of the mean.", "No value is given where it wasn't run, as r²SCAN's hole had drawn electrons into an empty level. That is so in HSE06 for C132 in charge 0.", "No value is given where the hole pulls an empty level under the filled ones, and draws electrons into it, which sudden photoemission need not do. That is so in r²SCAN and PBEsol for C132 in charge 0, and in PBEsol for C132 in charge −1.", "No value is given where the hole moves an electron from one of the defect's orbitals to another, which sudden photoemission need not do. That is so in HSE06 and r²SCAN for C132 in charge −1."], "conventions": "A shift is positive where the binding energy is higher, and counts from a layer's mean line in the clean stack: C 1s from that of the 4H-SiC. A mean line is that of the layer's regular inner atoms, with their mean initial state and the mean screening of up to three of them. A shift's initial-state part is that of the core's Kohn–Sham level in the ground state, and its final-state part is the rest, which comes from how the hole is screened. Each binding energy is calculated as a difference from the same line in a gas, and put on an absolute scale by the measured C 1s at 290.91 eV in CH₄ (as given in Huang, J. Chem. Theory Comput., 20, 7990, 2024). A shift uses no measured value. The valence edge of 4H-SiC is its bulk's, at the layer's middle in the clean stack, in each functional's own bands, and a crystal's includes spin–orbit coupling. Its distance from this cell's last filled level is our DFT code's, with r²SCAN's for PBEsol. A measurement from the Fermi level is higher by that level's height over the edge. An IAO charge is an atom's charge in our DFT code's intrinsic atomic orbitals, in HSE06, without the hole. Atoms keep their numbers in the clean stack. A depth counts from the plane that divides two layers, which an interface's own atoms can lie on either side of. Interface 1 is the Si face, (0001), of 4H-SiC under SiO₂. Interface 2 is the C face, (000-1), of 4H-SiC under SiO₂. Added atoms follow the last. A change is an atom's binding energy with the defect, less its own in the clean stack. Places in Å count from the defect's centre, with z across the layers.", "mean_lines_of_the_clean_stack": [{"line": "C 1s", "layer": "4H-SiC", "inner_atoms": 60, "of_which_a_hole_counts_in_the_mean": 1, "shift_eV": "the zero", "C 1s binding energy from the valence edge of 4H-SiC, eV": {"HSE06": 281.51, "r²SCAN": 281.81, "PBEsol": 282.26}, "standard_deviation_of_their_initial_state_shifts_in_PBEsol_eV": 0.1, "slope_of_the_layer's_initial_state_shifts_along_z_in_PBEsol_eV_per_nm": -0.16, "part of the line that is screening by the other layers, in the continuum model, eV": 0.04}], "the_same_atoms_in_the_clean_stack": [{"atom": "C130", "place": "3.9 Å into the 4H-SiC from interface 1", "bonds_angstrom": {"Si148": 1.878, "Si143": 1.881, "Si146": 1.89, "Si115": 1.895}, "iao_charge": -1.06, "C 1s shift, eV": {"HSE06": -0.04, "r²SCAN": -0.04, "PBEsol": -0.04}, "parts_of_PBEsol's_shift_eV": {"initial_state": -0.06, "final_state": 0.02}}, {"atom": "C161", "place": "1.3 Å into the 4H-SiC from interface 1", "bonds_angstrom": {"Si173": 1.867, "Si177": 1.891, "Si174": 1.897, "Si146": 1.94}, "iao_charge": -1.08, "C 1s shift, eV": {"HSE06": 0.27, "r²SCAN": 0.27, "PBEsol": 0.25}, "parts_of_PBEsol's_shift_eV": {"initial_state": 0.13, "final_state": 0.12}}, {"atom": "C132", "place": "3.8 Å into the 4H-SiC from interface 1", "bonds_angstrom": {"Si146": 1.883, "Si149": 1.884, "Si147": 1.887, "Si117": 1.902}, "iao_charge": -1.06, "C 1s shift, eV": {"HSE06": 0.01, "r²SCAN": 0.01, "PBEsol": 0.01}, "parts_of_PBEsol's_shift_eV": {"initial_state": 0.0, "final_state": 0.01}}], "with_the_defect": [{"charge": "0", "net_spin_moment_mu_B": 0, "hirshfeld_spins_in_dft's_HSE06": {"C128": -0.56, "C132": 0.56}, "Fermi levels at which our DFT code's HSE06 has it lowest of the charges that stayed at the defect, in eV over the valence edge of 4H-SiC where that layer comes nearest, in a gap of 3.13 eV": [0.0, 1.37], "place": "3.0 Å into the 4H-SiC from interface 1", "new_bonds_angstrom": {"C130–H283": 1.09, "C161–H284": 1.1}, "atoms_with_a_hole": [{"atom": "C130", "which": "bonded to the added H", "place": "3.9 Å into the 4H-SiC from interface 1", "bonds_angstrom": {"H283": 1.091, "Si143": 1.864, "Si148": 1.865, "Si115": 1.869}, "iao_charge": -0.99, "C 1s shift, eV": {"HSE06": -0.03, "r²SCAN": 0.01, "PBEsol": -0.1}, "parts_of_PBEsol's_shift_eV": {"initial_state": -0.32, "final_state": 0.22}, "change_eV": {"HSE06": 0.01, "r²SCAN": 0.05, "PBEsol": -0.06}, "parts_of_PBEsol's_change_eV": {"initial_state": -0.27, "final_state": 0.21}}, {"atom": "C161", "which": "bonded to the added H", "place": "1.0 Å into the 4H-SiC from interface 1", "bonds_angstrom": {"H284": 1.099, "Si173": 1.856, "Si177": 1.868, "Si174": 1.871}, "iao_charge": -1.02, "C 1s shift, eV": {"HSE06": 0.34, "r²SCAN": 0.37, "PBEsol": 0.22}, "parts_of_PBEsol's_shift_eV": {"initial_state": -0.2, "final_state": 0.42}, "change_eV": {"HSE06": 0.07, "r²SCAN": 0.1, "PBEsol": -0.03}, "parts_of_PBEsol's_change_eV": {"initial_state": -0.33, "final_state": 0.3}}, {"atom": "C132", "which": "2.3 Å from the defect's centre", "place": "3.9 Å into the 4H-SiC from interface 1", "bonds_angstrom": {"Si147": 1.851, "Si149": 1.855, "Si117": 1.863}, "bond_angles_degrees": [115, 115, 117], "iao_charge": -0.84}], "near_atoms_angstrom": {"H283": [0.38, -0.45, -0.64], "H284": [-0.19, 0.3, 0.86], "C130": [1.14, -1.16, -0.96], "C161": [-0.18, 0.17, 1.96], "C132": [0.25, 2.07, -0.94], "C128": [-2.11, -0.4, -0.96], "Si173": [-0.54, -1.62, 2.27], "Si148": [2.8, -0.62, -0.3], "Si177": [1.59, 0.62, 2.35], "Si143": [0.68, -2.84, -0.3], "Si149": [1.94, 2.36, -0.23], "Si140": [-2.33, -2.09, -0.23], "Si174": [-1.57, 1.33, 2.44], "Si115": [1.09, -1.11, -2.83], "Si147": [-1.1, 3.09, -0.19], "Si141": [-3.21, 0.91, -0.25], "Si117": [0.21, 1.88, -2.79], "Si113": [-1.92, -0.35, -2.81], "C101": [-0.2, 0.14, -3.41], "C164": [1.93, 2.36, 1.66], "C162": [-1.09, 3.07, 1.73]}, "PBEsol's initial-state changes of the near atoms' lines, with no hole, eV": {"C130 1s": -0.27, "C161 1s": -0.33, "C132 1s": 0.37, "C128 1s": 0.33, "Si173 2p": -0.07, "Si148 2p": -0.05, "Si177 2p": -0.08, "Si143 2p": -0.07, "Si149 2p": -0.07, "Si140 2p": -0.1, "Si174 2p": -0.07, "Si115 2p": -0.13, "Si147 2p": -0.1, "Si141 2p": -0.1, "Si117 2p": -0.13, "Si113 2p": -0.16, "C101 1s": 0.15, "C164 1s": 0.04, "C162 1s": 0.01}}, {"charge": "−1", "net_spin_moment_mu_B": 1, "hirshfeld_spins_in_dft's_HSE06": {"C132": 0.56}, "Fermi levels at which our DFT code's HSE06 has it lowest of the charges that stayed at the defect, in eV over the valence edge of 4H-SiC where that layer comes nearest, in a gap of 3.13 eV": [1.38, 2.02], "place": "3.4 Å into the 4H-SiC from interface 1", "new_bonds_angstrom": {"C128–H284": 1.09, "C130–H283": 1.09}, "atoms_with_a_hole": [{"atom": "C130", "which": "bonded to the added H", "place": "3.9 Å into the 4H-SiC from interface 1", "bonds_angstrom": {"H283": 1.09, "Si148": 1.854, "Si143": 1.86, "Si115": 1.861}, "iao_charge": -1.0, "C 1s shift, eV": {"HSE06": -0.56, "r²SCAN": -0.51, "PBEsol": -0.56}, "parts_of_PBEsol's_shift_eV": {"initial_state": -0.83, "final_state": 0.27}, "change_eV": {"HSE06": -0.52, "r²SCAN": -0.47, "PBEsol": -0.52}, "parts_of_PBEsol's_change_eV": {"initial_state": -0.78, "final_state": 0.26}}, {"atom": "C161", "which": "2.4 Å from the defect's centre", "place": "1.0 Å into the 4H-SiC from interface 1", "bonds_angstrom": {"Si173": 1.791, "Si177": 1.792, "Si174": 1.798}, "bond_angles_degrees": [113, 114, 120], "iao_charge": -1.22, "C 1s shift, eV": {"HSE06": -1.94, "r²SCAN": -1.89, "PBEsol": -1.74}, "parts_of_PBEsol's_shift_eV": {"initial_state": -1.54, "final_state": -0.2}, "change_eV": {"HSE06": -2.21, "r²SCAN": -2.15, "PBEsol": -1.98}, "parts_of_PBEsol's_change_eV": {"initial_state": -1.67, "final_state": -0.31}}, {"atom": "C132", "which": "2.3 Å from the defect's centre", "place": "3.9 Å into the 4H-SiC from interface 1", "bonds_angstrom": {"Si149": 1.845, "Si147": 1.846, "Si117": 1.855}, "bond_angles_degrees": [115, 115, 117], "iao_charge": -0.85}], "near_atoms_angstrom": {"H284": [-0.83, 0.09, -0.08], "H283": [0.76, -0.34, -0.1], "C128": [-1.76, -0.26, -0.52], "C130": [1.43, -1.06, -0.55], "C132": [0.52, 2.19, -0.54], "C161": [0.1, 0.27, 2.35], "Si140": [-2.07, -1.97, 0.17], "Si143": [0.95, -2.73, 0.11], "Si113": [-1.66, -0.25, -2.38], "Si115": [1.35, -0.99, -2.41], "C101": [0.05, 0.25, -3.01], "Si173": [-0.26, -1.46, 2.65], "Si148": [3.08, -0.53, 0.11], "Si141": [-2.97, 0.99, 0.14], "Si117": [0.48, 1.98, -2.38], "Si147": [-0.83, 3.19, 0.22], "Si149": [2.2, 2.46, 0.18], "Si177": [1.79, 0.71, 2.71], "Si174": [-1.25, 1.38, 2.78], "C156": [-2.95, 0.99, 2.01], "C163": [3.07, -0.54, 2.01]}, "PBEsol's initial-state changes of the near atoms' lines, with no hole, eV": {"C128 1s": -0.8, "C130 1s": -0.78, "C132 1s": -0.27, "C161 1s": -1.67, "Si140 2p": -0.49, "Si143 2p": -0.44, "Si113 2p": -0.43, "Si115 2p": -0.42, "C101 1s": -0.2, "Si173 2p": -0.8, "Si148 2p": -0.46, "Si141 2p": -0.49, "Si117 2p": -0.48, "Si147 2p": -0.53, "Si149 2p": -0.53, "Si177 2p": -0.87, "Si174 2p": -0.83, "C156 1s": -0.43, "C163 1s": -0.41}}, {"charge": "−2", "net_spin_moment_mu_B": 0, "Fermi levels at which our DFT code's HSE06 has it lowest of the charges that stayed at the defect, in eV over the valence edge of 4H-SiC where that layer comes nearest, in a gap of 3.13 eV": [2.03, 3.13], "place": "3.4 Å into the 4H-SiC from interface 1", "new_bonds_angstrom": {"C128–H284": 1.1, "C130–H283": 1.09}, "atoms_with_a_hole": [{"atom": "C130", "which": "bonded to the added H", "place": "3.9 Å into the 4H-SiC from interface 1", "bonds_angstrom": {"H283": 1.094, "Si148": 1.852, "Si143": 1.853, "Si115": 1.861}, "iao_charge": -1.0, "C 1s shift, eV": {"HSE06": -1.05, "r²SCAN": -0.99, "PBEsol": -0.99}, "parts_of_PBEsol's_shift_eV": {"initial_state": -1.28, "final_state": 0.29}, "change_eV": {"HSE06": -1.01, "r²SCAN": -0.96, "PBEsol": -0.95}, "parts_of_PBEsol's_change_eV": {"initial_state": -1.22, "final_state": 0.27}}, {"atom": "C161", "which": "2.4 Å from the defect's centre", "place": "1.0 Å into the 4H-SiC from interface 1", "bonds_angstrom": {"Si173": 1.773, "Si177": 1.783, "Si174": 1.789}, "bond_angles_degrees": [114, 115, 121], "iao_charge": -1.23, "C 1s shift, eV": {"HSE06": -2.48, "r²SCAN": -2.42, "PBEsol": -2.26}, "parts_of_PBEsol's_shift_eV": {"initial_state": -2.34, "final_state": 0.08}, "change_eV": {"HSE06": -2.75, "r²SCAN": -2.69, "PBEsol": -2.51}, "parts_of_PBEsol's_change_eV": {"initial_state": -2.47, "final_state": -0.04}}, {"atom": "C132", "which": "2.2 Å from the defect's centre", "place": "3.9 Å into the 4H-SiC from interface 1", "bonds_angstrom": {"Si117": 1.786, "Si149": 1.792, "Si147": 1.794}, "bond_angles_degrees": [113, 114, 115], "iao_charge": -1.22, "C 1s shift, eV": {"HSE06": -2.59, "r²SCAN": -2.55, "PBEsol": -2.36}, "parts_of_PBEsol's_shift_eV": {"initial_state": -2.23, "final_state": -0.13}, "change_eV": {"HSE06": -2.61, "r²SCAN": -2.56, "PBEsol": -2.37}, "parts_of_PBEsol's_change_eV": {"initial_state": -2.23, "final_state": -0.14}}], "near_atoms_angstrom": {"H284": [-0.83, 0.11, -0.09], "H283": [0.77, -0.33, -0.1], "C128": [-1.77, -0.29, -0.5], "C130": [1.42, -1.09, -0.53], "C132": [0.5, 2.09, -0.51], "C161": [0.09, 0.23, 2.42], "Si140": [-2.07, -1.99, 0.19], "Si113": [-1.66, -0.27, -2.36], "Si143": [0.94, -2.75, 0.14], "Si115": [1.33, -1.01, -2.38], "C101": [0.05, 0.22, -3.0], "Si117": [0.47, 1.96, -2.29], "Si173": [-0.27, -1.49, 2.69], "Si148": [3.07, -0.54, 0.13], "Si141": [-2.97, 0.97, 0.15], "Si149": [2.12, 2.42, 0.17], "Si147": [-0.78, 3.12, 0.2], "Si177": [1.78, 0.68, 2.73], "C135": [3.45, 1.2, -0.47], "C156": [-2.96, 0.96, 2.03], "C131": [-2.51, 2.69, -0.47]}, "PBEsol's initial-state changes of the near atoms' lines, with no hole, eV": {"C128 1s": -1.25, "C130 1s": -1.22, "C132 1s": -2.23, "C161 1s": -2.47, "Si140 2p": -0.86, "Si113 2p": -0.79, "Si143 2p": -0.79, "Si115 2p": -0.78, "C101 1s": -0.73, "Si117 2p": -1.19, "Si173 2p": -1.3, "Si148 2p": -0.81, "Si141 2p": -0.85, "Si149 2p": -1.16, "Si147 2p": -1.17, "Si177 2p": -1.35, "C135 1s": -0.75, "C156 1s": -0.78, "C131 1s": -0.74}}], "agreement_of_the_functionals_on_the_changes": {"margin": 0.1, "all methods": {"on_each_atom's_sign": {"agree": 5, "disagree": 0, "too_close_to_tell": 2}, "on_each_pair's_order": {"agree": 20, "disagree": 0, "too_close_to_tell": 1}}, "r²SCAN against HSE06": {"on_each_atom's_sign": {"agree": 5, "disagree": 0, "too_close_to_tell": 2}, "on_each_pair's_order": {"agree": 20, "disagree": 0, "too_close_to_tell": 1}, "mean_difference": 0.0486, "mean_absolute_difference_as_percent_of_the_mean_size": 3.7, "mean_absolute_difference_in_changes_between_atoms_as_percent_of_their_mean_size": 0.8}, "PBEsol against HSE06": {"on_each_atom's_sign": {"agree": 5, "disagree": 0, "too_close_to_tell": 2}, "on_each_pair's_order": {"agree": 20, "disagree": 0, "too_close_to_tell": 1}, "mean_difference": 0.0857, "mean_absolute_difference_as_percent_of_the_mean_size": 10.2, "mean_absolute_difference_in_changes_between_atoms_as_percent_of_their_mean_size": 12.2}}, "median minutes for one hole on 32 CPUs, with each functional starting from the last one's orbitals": {"PBEsol": 4.5, "r²SCAN": 5.2, "HSE06": 23.7}, "run_times": ["single points of the ground state in VASP, in PBEsol, then r²SCAN, then HSE06, 4 runs (282 to 283 atoms): 1,246 to 5,087 s each on 32 vCPUs (AMD EPYC, Intel Xeon).", "single points with a core hole in VASP, in PBEsol, then r²SCAN, then HSE06, 12 runs (282 to 283 atoms): 1,084 to 4,347 s each on 32 vCPUs (AMD EPYC, Intel Xeon).", "single points with a core hole in VASP, in PBEsol, then r²SCAN, 2 runs (283 atoms): 978 to 4,371 s each on 32 vCPUs (AMD EPYC, Intel Xeon)."]}